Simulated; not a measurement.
{"material": "amorphous SiO₂/largely crystalline HfO₂ with an oxide layer of 75% Mg and 25% Zr", "family": "dipole layers between amorphous silica and largely crystalline hafnia", "design": {"dopant": "Zr", "codopant": "Mg", "share": 75}, "added_cations_1e14_per_cm2": {"Mg": 5.44, "Zr": 1.81}, "method": "Learned potentials made this structure. NEP89 quenched the two films, and PET-MAD relaxed them, and then, with every mass set to 25 u, melted the middle of the stack at 5000 K, held it at 3200 K for 4.5 ps, cooled it to 1400 K in 9 ps and then to 100 K, and relaxed it. r²SCAN at 500 eV (PAW, Γ point, dipole correction) then relaxed it for up to 12 steps, towards 0.12 eV/Å. Atoms tagged 0 stayed where the potentials put them, and those tagged 2 moved as one body. The undoped stacks' and crystalline oxides' values were calculated beforehand in the DFT code, with the same PAW files. A threshold shift is the vacuum step of a blank, which is the same stack with a layer of HfO₂, less this stack's.", "check_against_measurements": "This method missed its check: for six elements, differences between mean shifts were 0.32 V off, where 0.25 was allowed and predicting no change gives 0.44. That supports a large change's direction, and not its size. The other quantities are unchecked. No measured shift was compared for Zr.", "limits": "There is no silicon channel, gate metal or fixed charge, and the layer was put at the interface by hand. The potentials have no explicit long-range electrostatics. PET-MAD's energies favour large dipoles more than r²SCAN's do, so it probably exaggerates differences between layers. The slab's free faces can set its gap. The melt's height is fixed by an assumed volume for each oxide, which the added thickness mostly repeats.", "note": "This is one small glass. Its step scatters from glass to glass by 0.6 to 1.2 V, depending on the layer, so only the mean of many is a prediction. A state's shares are as the DFT code divides it among the atoms, and another division would give other shares.", "zero_of_the_shifts": "The blank only adds HfO₂ to HfO₂, which should shift nothing, yet its vacuum step lies 0.26 ± 0.05 V from that of the stack with no layer, for an unknown cause. So the zero of these shifts is unsure by about that much, and those from the blank were mostly more negative than the measured ones. This layer's mean shift is negative from the blank and positive from the stack with no layer, so the calculation doesn't show which way it moves a threshold.", "threshold_shift_of_all_cells_V": {"mean": -0.155, "standard_error": 0.074, "cells": 128, "mean_from_the_stack_with_no_layer": 0.11}, "r2SCAN": {"vacuum_step_hafnia_less_silica_eV": -0.267, "slab_gap_eV": 3.802, "highest_filled_state_shares": {"O": 0.96, "Si": 0.0, "Hf": 0.04, "Mg": 0.0, "Zr": 0.0}, "lowest_empty_state_shares": {"O": 0.42, "Si": 0.01, "Hf": 0.55, "Mg": 0.01, "Zr": 0.02}, "threshold_shift_V": -0.617, "largest_force_left_eV_per_angstrom": 0.061, "dopants": {"Mg": {"effective_coordination_number": 4.28, "oxygen_bond_angstrom": 2.012, "share_of_its_oxygens_on_Si": 0.61, "share_of_its_oxygens_on_Hf": 0.39}, "Zr": {"effective_coordination_number": 4.96, "oxygen_bond_angstrom": 2.068, "share_of_its_oxygens_on_Si": 0.36, "share_of_its_oxygens_on_Hf": 0.64}}, "Si_O_Si_bridges": 40, "oxygens_on_one_Si": 16, "O_O_bonds": 0}, "structure_from_the_learned_potentials": {"cell_angstrom": [10.5, 10.5, 28.0], "elements": "O Si O O O O Si O O O Si O O Si O O Si Si Si O O Si O O O Si Si O Si O O O Si O O Si Si O O Si O Si O Si O O O O Si Si O O Si O O Si O O Si O O O O O O O Si O O O Si O O O Hf O O O O O Hf O O Hf O O Hf O O O Hf O O O Hf O O O Hf O Hf O O O O O O O O O O O Hf O O Hf Hf Hf O O Hf O O Hf Hf Hf Hf Hf Hf Hf O O O Hf Hf Hf O O O O O O Hf O O Mg O O O Zr O Mg O O Zr Mg Mg O O Mg O Mg", "tags": "010010001011001101110100101100110100100110001000000100100001011101101111112212221112112212212112212111222112122222112122222121222111111121111212111111111111111111", "positions_angstrom": [[7.891, 5.193, 6.209], [7.419, 2.936, 11.16], [6.822, 0.282, 7.939], [1.609, 0.13, 7.89], [2.219, 0.943, 10.046], [0.536, 1.276, 5.768], [8.693, 3.921, 6.873], [8.406, 7.182, 7.91], [1.571, 8.955, 11.692], [0.491, 7.145, 7.803], [9.656, 4.469, 9.871], [7.581, 1.903, 9.891], [2.058, 3.404, 5.259], [9.74, 7.282, 8.849], [9.744, 6.101, 9.972], [6.343, 8.65, 10.104], [4.563, 2.6, 8.148], [3.84, 1.098, 10.308], [1.836, 5.009, 10.95], [3.366, 5.381, 15.569], [5.439, 8.671, 7.642], [9.083, 8.545, 14.11], [3.94, 5.146, 5.12], [1.858, 6.798, 5.53], [2.15, 5.93, 9.648], [4.308, 0.776, 5.819], [4.876, 4.979, 11.0], [9.379, 7.442, 12.96], [6.03, 9.64, 8.793], [7.02, 7.79, 5.736], [4.29, 8.924, 12.027], [4.213, 1.336, 11.846], [7.302, 1.797, 8.205], [10.015, 8.537, 9.818], [4.41, 7.724, 5.375], [0.564, 7.515, 6.206], [4.985, 5.167, 15.783], [9.622, 7.086, 5.578], [4.414, 2.258, 5.07], [2.786, 8.932, 12.763], [7.591, 2.377, 12.696], [1.221, 1.483, 8.692], [6.127, 2.892, 8.246], [3.434, 6.524, 5.856], [6.036, 3.873, 11.3], [3.928, 3.719, 7.193], [5.436, 10.142, 5.462], [4.317, 1.161, 7.411], [8.194, 6.815, 6.33], [3.628, 3.622, 5.604], [8.135, 2.38, 6.921], [1.073, 5.843, 12.083], [0.884, 2.815, 6.188], [3.536, 6.479, 7.466], [10.327, 1.24, 9.383], [1.424, 10.497, 6.268], [8.848, 4.271, 8.434], [2.868, 0.084, 5.531], [5.616, 8.594, 6.026], [8.641, 4.006, 11.029], [0.703, 9.109, 5.949], [5.332, 6.482, 11.562], [0.683, 3.974, 10.28], [4.844, 0.036, 9.608], [10.112, 3.799, 6.1], [3.981, 2.568, 9.619], [3.571, 6.364, 9.025], [1.507, 2.741, 7.705], [4.712, 5.264, 9.408], [7.975, 9.704, 13.724], [5.034, 7.98, 10.91], [3.924, 7.764, 9.744], [7.576, 0.442, 16.489], [6.192, 5.387, 14.749], [10.15, 0.557, 21.4], [8.403, 9.941, 21.113], [10.162, 5.482, 19.322], [6.651, 9.619, 22.925], [8.402, 7.217, 20.921], [8.398, 1.968, 20.914], [1.514, 5.327, 18.621], [5.844, 1.259, 14.627], [1.064, 4.455, 16.575], [4.9, 8.471, 22.502], [9.904, 1.702, 15.015], [8.633, 5.313, 17.015], [1.399, 8.473, 22.506], [1.399, 4.694, 21.116], [6.641, 0.175, 19.135], [4.9, 9.942, 21.111], [8.399, 3.218, 22.5], [2.707, 10.278, 13.768], [8.4, 4.692, 21.114], [9.387, 4.526, 14.348], [9.694, 3.544, 16.017], [3.151, 1.926, 22.869], [3.154, 7.177, 22.878], [2.83, 7.735, 13.835], [6.65, 5.806, 21.405], [9.914, 3.043, 18.182], [0.839, 9.18, 18.257], [10.409, 0.33, 19.266], [4.898, 4.694, 21.114], [6.647, 7.178, 22.873], [6.649, 1.926, 22.868], [2.779, 0.535, 19.254], [1.589, 1.666, 16.828], [4.896, 7.218, 20.918], [6.858, 8.18, 17.823], [4.898, 1.968, 20.914], [10.146, 1.925, 22.872], [1.399, 9.943, 21.113], [3.149, 0.557, 21.399], [1.396, 7.22, 20.923], [8.595, 7.848, 15.514], [8.322, 4.473, 18.852], [8.401, 8.47, 22.504], [8.098, 9.664, 18.011], [3.148, 9.619, 22.926], [1.396, 1.97, 20.916], [4.898, 3.218, 22.5], [10.152, 9.617, 22.929], [10.147, 7.175, 22.882], [0.86, 0.196, 15.423], [10.149, 5.808, 21.408], [1.05, 1.957, 18.776], [1.398, 3.221, 22.502], [6.652, 0.555, 21.398], [3.148, 5.809, 21.406], [6.332, 2.094, 16.85], [10.173, 10.128, 16.895], [9.615, 8.265, 18.38], [4.576, 1.164, 17.161], [4.078, 1.236, 13.767], [2.775, 3.311, 16.417], [5.139, 7.007, 18.785], [6.649, 4.367, 22.927], [6.733, 5.749, 19.293], [4.148, 8.661, 18.329], [7.681, 2.959, 15.545], [1.356, 7.109, 17.686], [10.149, 4.366, 22.93], [4.619, 10.492, 18.7], [3.148, 4.367, 22.929], [2.887, 2.499, 14.597], [0.142, 7.525, 11.461], [7.07, 3.056, 18.348], [10.443, 9.452, 14.233], [2.43, 3.49, 18.506], [2.314, 7.302, 15.697], [3.343, 4.548, 11.505], [7.172, 6.78, 16.305], [0.588, 6.784, 15.218], [4.902, 3.648, 16.389], [7.905, 1.049, 14.4], [0.625, 10.085, 10.274], [10.439, 5.91, 13.644], [5.307, 6.297, 16.9], [1.999, 9.264, 16.45], [7.506, 4.163, 13.949], [3.346, 5.981, 19.225], [9.886, 6.924, 16.823]]}, "structure_after_r2SCAN": {"cell_angstrom": [10.5, 10.5, 28.0], "elements": "O Si O O O O Si O O O Si O O Si O O Si Si Si O O Si O O O Si Si O Si O O O Si O O Si Si O O Si O Si O Si O O O O Si Si O O Si O O Si O O Si O O O O O O O Si O O O Si O O O Hf O O O O O Hf O O Hf O O Hf O O O Hf O O O Hf O O O Hf O Hf O O O O O O O O O O O Hf O O Hf Hf Hf O O Hf O O Hf Hf Hf Hf Hf Hf Hf O O O Hf Hf Hf O O O O O O Hf O O Mg O O O Zr O Mg O O Zr Mg Mg O O Mg O Mg", "tags": "010010001011001101110100101100110100100110001000000100100001011101101111112212221112112212212112212111222112122222112122222121222111111121111212111111111111111111", "positions_angstrom": [[7.891, 5.193, 6.209], [7.472, 2.861, 11.111], [6.822, 0.282, 7.939], [1.609, 0.13, 7.89], [2.206, 0.941, 10.032], [0.536, 1.276, 5.768], [8.693, 3.921, 6.873], [8.406, 7.182, 7.91], [1.611, 8.79, 11.572], [0.491, 7.145, 7.803], [9.695, 4.436, 9.851], [7.635, 1.865, 9.832], [2.058, 3.404, 5.259], [9.74, 7.282, 8.849], [9.788, 6.068, 9.936], [6.381, 8.659, 10.096], [4.563, 2.6, 8.148], [3.824, 1.066, 10.285], [1.885, 4.939, 10.906], [3.247, 4.944, 15.32], [5.439, 8.671, 7.642], [8.855, 8.202, 13.871], [3.94, 5.146, 5.12], [1.858, 6.798, 5.53], [2.202, 5.871, 9.617], [4.308, 0.776, 5.819], [4.944, 4.932, 10.985], [9.194, 7.104, 12.735], [6.03, 9.64, 8.793], [7.02, 7.79, 5.736], [4.328, 8.83, 12.041], [4.166, 1.223, 11.828], [7.302, 1.797, 8.205], [9.982, 8.525, 9.824], [4.41, 7.724, 5.375], [0.564, 7.515, 6.206], [4.862, 4.724, 15.525], [9.622, 7.086, 5.578], [4.414, 2.258, 5.07], [2.784, 8.692, 12.681], [7.611, 2.139, 12.556], [1.221, 1.483, 8.692], [6.127, 2.892, 8.246], [3.434, 6.524, 5.856], [6.094, 3.805, 11.266], [3.928, 3.719, 7.193], [5.436, 10.142, 5.462], [4.317, 1.161, 7.411], [8.194, 6.815, 6.33], [3.628, 3.622, 5.604], [8.135, 2.38, 6.921], [1.07, 5.732, 12.023], [0.884, 2.815, 6.188], [3.536, 6.479, 7.466], [10.323, 1.212, 9.363], [1.424, 10.497, 6.268], [8.848, 4.271, 8.434], [2.868, 0.084, 5.531], [5.616, 8.594, 6.026], [8.694, 3.942, 11.013], [0.703, 9.109, 5.949], [5.431, 6.428, 11.53], [0.726, 3.913, 10.21], [4.826, 0.006, 9.589], [10.112, 3.799, 6.1], [3.985, 2.544, 9.619], [3.625, 6.318, 9.02], [1.507, 2.741, 7.705], [4.771, 5.218, 9.387], [7.704, 9.309, 13.475], [5.112, 7.927, 10.907], [3.99, 7.707, 9.751], [7.507, 0.003, 16.218], [6.034, 4.929, 14.46], [9.992, 0.039, 21.095], [8.244, 9.423, 20.808], [10.0, 5.034, 19.029], [6.492, 9.101, 22.62], [8.243, 6.699, 20.616], [8.239, 1.449, 20.609], [1.352, 4.869, 18.365], [5.853, 1.022, 14.425], [0.972, 4.108, 16.36], [4.741, 7.953, 22.197], [9.837, 1.308, 14.744], [8.49, 4.912, 16.744], [1.24, 7.955, 22.201], [1.24, 4.176, 20.811], [6.465, -0.255, 18.806], [4.741, 9.424, 20.806], [8.24, 2.7, 22.195], [2.595, 9.988, 13.719], [8.242, 4.174, 20.809], [9.318, 4.131, 14.154], [9.64, 3.106, 15.787], [2.992, 1.408, 22.564], [2.996, 6.659, 22.573], [2.814, 7.436, 13.672], [6.491, 5.288, 21.1], [9.805, 2.611, 17.904], [0.729, 8.724, 18.009], [10.232, -0.131, 18.981], [4.739, 4.176, 20.809], [6.488, 6.66, 22.568], [6.49, 1.408, 22.562], [2.595, 0.002, 18.909], [1.444, 1.29, 16.507], [4.737, 6.7, 20.613], [6.73, 7.75, 17.586], [4.739, 1.45, 20.609], [9.987, 1.407, 22.568], [1.24, 9.425, 20.808], [2.99, 0.039, 21.094], [1.238, 6.702, 20.618], [8.442, 7.488, 15.289], [8.165, 4.05, 18.56], [8.242, 7.952, 22.199], [7.994, 9.214, 17.75], [2.99, 9.101, 22.621], [1.237, 1.452, 20.611], [4.74, 2.7, 22.194], [9.993, 9.099, 22.624], [9.988, 6.657, 22.577], [0.76, -0.234, 15.177], [9.99, 5.29, 21.102], [0.905, 1.48, 18.485], [1.239, 2.702, 22.197], [6.493, 0.037, 21.093], [2.99, 5.29, 21.101], [6.238, 1.624, 16.624], [10.076, 9.697, 16.639], [9.494, 7.819, 18.114], [4.454, 0.64, 16.784], [4.037, 0.904, 13.71], [2.674, 2.939, 16.204], [4.976, 6.523, 18.511], [6.49, 3.848, 22.622], [6.566, 5.27, 18.993], [4.0, 8.166, 17.985], [7.651, 2.539, 15.413], [1.232, 6.673, 17.45], [9.99, 3.848, 22.625], [4.458, 9.994, 18.353], [2.989, 3.848, 22.624], [2.83, 2.215, 14.362], [0.132, 7.434, 11.445], [6.953, 2.59, 18.123], [10.194, 9.164, 13.936], [2.285, 3.01, 18.271], [2.201, 6.866, 15.485], [3.402, 4.52, 11.476], [7.046, 6.375, 16.085], [0.464, 6.452, 14.953], [4.801, 3.224, 16.193], [7.887, 0.651, 14.192], [0.647, 10.028, 10.234], [10.24, 5.572, 13.411], [5.19, 5.869, 16.614], [1.872, 8.823, 16.211], [7.426, 3.751, 13.85], [3.212, 5.49, 18.916], [9.759, 6.505, 16.557]]}, "run_times": ["melt and quench of 2 cells with the learned potential PET-MAD, 64 runs (162 atoms): 2,016 to 4,498 s each on 4 vCPUs (AMD EPYC, Intel Xeon).", "r²SCAN relaxation, 128 runs (162 atoms): 100 to 1,011 s each on 16 vCPUs (AMD EPYC, Intel Xeon).", "HSE06 single point, 4 runs (162 atoms): 415 to 846 s each on 16 vCPUs (AMD EPYC, Intel Xeon)."]}